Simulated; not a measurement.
{"formula": "CaGa2S4", "space_group": "P2_1/c", "property": "spin–orbit splittings at the band edges", "method": {"name": "r²SCAN with spin–orbit coupling", "program": "dft", "known_error": "In our tests on 11 semiconductors with no atom heavier than tellurium, r²SCAN's split-off energies were typically 5% under the measured ones (in Carrier and Wei, arXiv:cond-mat/0403409), while its gaps are usually too narrow, and its spin splittings have had only one test against measurement (Sakano et al., arXiv:1205.3005)."}, "notes": ["The bands, and so the gap, were made self-consistent with spin–orbit coupling, with no atom moved.", "The crystal has an inversion, which with time reversal keeps every level twofold, so no band's spins are split.", "The remaining notes are on the crystal's structure and ground state.", "The gap in r²SCAN is typically 20 to 30% too narrow, by our tests."], "structure": {"cell": {"a": 7.262, "b": 27.129, "c": 6.862, "beta": 109.4}, "sites": [["Ca", "4e", 0.0464, 0.1931, 0.0995], ["Ca", "4e", 0.3268, 0.5708, 0.9432], ["Ga", "4e", 0.0167, 0.0645, 0.2328], ["Ga", "4e", 0.2687, 0.0519, 0.9454], ["Ga", "4e", 0.291, 0.1502, 0.631], ["Ga", "4e", 0.4488, 0.7347, 0.0814], ["S", "4e", 0.0106, 0.5973, 0.5857], ["S", "4e", 0.0195, 0.6302, 0.0723], ["S", "4e", 0.215, 0.5144, 0.2362], ["S", "4e", 0.2421, 0.7469, 0.7544], ["S", "4e", 0.2636, 0.2207, 0.8076], ["S", "4e", 0.3141, 0.0292, 0.282], ["S", "4e", 0.4297, 0.1576, 0.3733], ["S", "4e", 0.489, 0.0982, 0.8609]], "relaxed_in": "r²SCAN", "starting_structure": "a measured one from the Crystallography Open Database"}, "values": {"r²SCAN_gap_without_the_coupling_eV": 2.82, "r²SCAN_gap_with_the_coupling_eV": 2.82, "valence_top_at": "Γ", "conduction_bottom_at": "Γ", "valence_spin_splitting_meV": 0, "valence_spin_splitting_coefficient_α_eV_Å": 0, "conduction_spin_splitting_meV": 0, "conduction_spin_splitting_coefficient_α_eV_Å": 0}, "measured": ["Measured on CaGa2S4 (orthorhombic, Fddd): band gap 4.2 eV."], "ground_state": {"method": "r²SCAN", "program": "dft", "energy_above_hull_meV_per_atom": 0, "magnetic_order": "none"}, "notes_on_the_results": {"notes": ["Without the coupling, neither edge is a threefold level that lies clear of the other bands, so no split-off energy is given."]}, "run_times": {"this_property": ["r²SCAN+SOC single point with band energies (56 atoms, 12 k-points, with a search for the band edges over many further k-points): 92 s on 16 vCPUs (AMD EPYC)."]}}